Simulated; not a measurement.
{"material": "P4/nmm LaOBr(001) on P4/mmm TiAl(110)", "what": "A dielectric film's permittivity, and the inverse capacitance of its ideal interface, calculated in r²SCAN+rVV10", "check_against_measurements": "The interface capacitance from this method failed its check against measurements, so it is only an ideal, abrupt interface's and shouldn't be taken for a real device's. On six measured capacitors it did worse than guessing, being about 60 m²/F too low for two of amorphous Al₂O₃, for which sapphire stood in, and from 7 too low to 9 too high for the others. The permittivities were far better than guessing, but also missed the bars that were set beforehand: the static one through a few crystals with soft modes, and the electronic one narrowly.", "cell": {"method": "Both lattices are from r²SCAN+rVV10 in VASP, and the electrode is strained to fit the film. This is the pair's smallest fit, whose faces needn't be those that would grow. The learned potential PET-MAD, with D3's dispersion, relaxed 32 placings and chose the endings and how the two lie. r²SCAN+rVV10 in our DFT code then relaxed the stack to 0.01 eV/Å, within any symmetry that it nearly had, and with the electrode's last 3 Å held where that potential left it. The DFT runs have no spin. It wasn't searched for unstable modes, and nothing tests whether the two would react.", "film": {"bulk_lattice_lengths_A": [4.143, 4.143, 7.401], "atoms": 30, "thickness_between_outer_atoms_A": 35.1, "plane_at_the_interface_before_relaxing": "1 Br"}, "electrode": {"bulk_lattice_lengths_A": [2.806, 2.806, 4.061], "atoms": 10, "thickness_between_outer_atoms_A": 7.6, "plane_at_the_interface_before_relaxing": "1 Ti and 1 Al", "strain_in_the_plane": "+4.4% and +2.0%"}, "shortest_distance_across": "2.68 Å, from the electrode's Ti to the film's Br"}, "definitions": "The permittivity is along the film's normal. For a film of thickness t, 1/C per area is t/(ε ε₀) plus this one interface's inverse capacitance, and a capacitor's other interface adds its own. t counts from where the film would begin if all its atoms had the density of its middle, and each Å by which that plane is moved into the film adds 11.29/ε m²/F. A negative value only means that the film acts thinner than t. The added oxide thickness is the same quantity in Å of SiO₂. The electrode's imperfect screening is included. A small part of that, the Fermi level's rise within its bands, was worked out from its levels outside the program. Here t counts from 1.61 Å above the electrode's highest atom. Our DFT code's own output counts t from the input's dielectric_boundary, midway between the two sides, and lacks that small part, so it prints another value.", "with_relaxed_ions": {"method": "r²SCAN+rVV10, on 6×6 k-points with 0.15 eV of Gaussian smearing. A charged sheet over the film draws in 3×10¹² holes per cm², and the values come from a straight line through the potential's change in the film. The ions relax in its field, at 0 K, with the film free along its normal and in shear but clamped in its plane. Constant forces cancel those that the first relaxation left. Electrons were tried first, with frozen ions, and gave no value.", "program": "Our DFT code (PAW, 500 eV)", "known_error": "The permittivity was a median of 4% from measurements at room temperature, on 39 crystals, but four of the five measured above 30 came out 18 to 110% too high. The inverse capacitance failed its check, and in trials on about 40 stacks a thicker film, a tighter relaxation or an electrode's finer k-mesh moved it by up to 0.8 m²/F, but for one that then fell into another structure. Along one direction, this crystal's permittivity was 37% too high in a stack and 23% in the bulk.", "errors_from_the_lines_bend_and_any_leak_alone": {"permittivity": 0.03, "inverse_capacitance_m2_per_F": 0.06}, "static_permittivity": 11.1, "inverse_interface_capacitance_m2_per_F": -0.1, "added_oxide_thickness_A": 0.0}, "with_frozen_ions": {"method": "r²SCAN+rVV10, on 6×6 k-points with 0.15 eV of Gaussian smearing. A charged sheet over the film draws in 3×10¹² holes per cm², and the values come from a straight line through the potential's change in the film. The ions are frozen. Electrons were tried first, with frozen ions, and gave no value.", "program": "Our DFT code (PAW, 500 eV)", "known_error": "The permittivity was 5% too high on average, against 36 measured crystals. This inverse capacitance wasn't compared with measurements. A k-mesh twice as fine moved it by up to 0.3 m²/F on ten electrodes. VASP repeated it within 0.5 on five of the six stacks that had a value in both codes.", "errors_from_the_lines_bend_and_any_leak_alone": {"permittivity": 0.003, "inverse_capacitance_m2_per_F": 0.03}, "electronic_permittivity": 4.27, "inverse_interface_capacitance_m2_per_F": -0.8, "added_oxide_thickness_A": -0.3}, "bulk_crystal": {"method": "The dielectric response of the film's bulk crystal in r²SCAN+rVV10, along the film's normal, at 0 K and in a fixed cell", "program": "our DFT code", "known_error": "Against measurements, the electronic value was 5% too high on average (41 crystals). The static one was a median of 5% off (43), but up to 60% too high where a mode is soft, and over three times too high in rutile.", "pressure_at_this_lattice_GPa": 0.1, "static_permittivity": 11.1, "electronic_permittivity": 4.27}, "structure": {"about": "As relaxed above. The first 30 atoms are the film's.", "cell_in_the_plane_A": [[4.143, 0.0], [0.0, 4.143]], "symbols": "Br La O O La Br Br La O O La Br Br La O O La Br Br La O O La Br Br La O O La Br Ti Al Ti Al Ti Al Ti Al Ti Al", "positions_A": "2.07 0.00 51.40; 0.00 2.07 49.82; 0.00 0.00 48.63; 2.07 2.07 48.63; 2.07 0.00 47.43; 0.00 2.07 45.94; 2.07 0.00 43.90; 0.00 2.07 42.40; 0.00 0.00 41.21; 2.07 2.07 41.21; 2.07 0.00 40.01; 0.00 2.07 38.52; 2.07 0.00 36.48; 0.00 2.07 34.99; 0.00 0.00 33.79; 2.07 2.07 33.79; 2.07 0.00 32.60; 0.00 2.07 31.10; 2.07 0.00 29.07; 0.00 2.07 27.58; 0.00 0.00 26.38; 2.07 2.07 26.38; 2.07 0.00 25.18; 0.00 2.07 23.69; 2.07 0.00 21.66; 0.00 2.07 20.17; 0.00 4.14 18.97; 2.07 2.07 18.97; 2.07 4.14 17.76; 4.14 2.07 16.33; 4.14 2.07 6.03; 2.07 4.14 6.00; 4.14 4.14 7.93; 2.07 2.07 7.88; 4.14 2.07 9.82; 2.07 4.14 9.82; 4.14 4.14 11.70; 2.07 2.07 11.78; 4.14 2.07 13.65; 2.07 4.14 13.58"}, "run_times": ["structure search with the learned potential PET-MAD and D3 (40 atoms): 112 s on 16 vCPUs (AMD EPYC).", "r²SCAN+rVV10 relaxation of the stack in our DFT code (40 atoms): 77 s on 16 vCPUs (AMD EPYC).", "r²SCAN+rVV10 gating of the stack with frozen ions in our DFT code, 2 runs (40 atoms): 151 to 180 s each on 16 vCPUs (AMD EPYC).", "r²SCAN+rVV10 gating of the stack with relaxed ions in our DFT code (40 atoms): 680 s on 16 vCPUs (AMD EPYC).", "r²SCAN+rVV10 dielectric response of the bulk crystal in our DFT code (6 atoms): 66 s on 16 vCPUs (Intel Xeon)."]}